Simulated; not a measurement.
{"formula": "Sc8C3NS3", "space_group": "R-3m", "property": "plasma frequency and Fermi velocity", "method": {"name": "r²SCAN", "program": "The DFT code and BoltzTraP2 26.3.1", "known_error": "In our tests on 28 metals, its plasma frequencies missed the measured ones by 13% in the median and were mostly too high, most of all in the magnets Fe and FeSn, at 1.7 and 2.6 times the measured."}, "notes": ["BoltzTraP2 interpolated the bands from 111 irreducible k-points. The sums over the Fermi surface are at 300 K, without spin–orbit coupling. The plasma frequency is Drude's, unscreened. All electrons are taken to have one mean free path λ, which isn't calculated. Correlations that make electrons heavier are left out."], "structure": {"cell": {"a": 6.803, "c": 17.54}, "sites": [["Sc", "6c", 0, 0, 0.2362], ["Sc", "18h", 0.166, 0.834, 0.0975], ["C", "9d", 0.5, 0, 0.5], ["N", "3b", 0, 0, 0.5], ["S", "9e", 0.5, 0, 0]], "relaxed_in": "r²SCAN", "starting_structure": "a calculated one from the Alexandria database"}, "values": {"plasma_frequency_eV": 2.58, "rms_fermi_velocity_1e5_m_per_s": 4.22, "resistivity_times_mean_free_path_1e-16_ohm_m2": 32.7, "lowest_plasma_frequency_eV": 2.25, "highest_plasma_frequency_eV": 2.73, "resistivity_times_mean_free_path_along_best_axis_1e-16_ohm_m2": 29.9, "resistivity_times_mean_free_path_along_worst_axis_1e-16_ohm_m2": 40.2}, "ground_state": {"method": "r²SCAN", "program": "dft", "energy_above_hull_meV_per_atom": 16, "magnetic_order": "none"}, "notes_on_the_results": {"notes": ["The plasma frequency is 2.73 eV in the ab plane and 2.25 along c, with a root mean square of 2.58. On their own k-mesh, these sums have 0.22 states per eV and atom at the Fermi level.", "The resistivity times λ is 29.9 × 10⁻¹⁶ Ω m² in the ab plane and 40.2 along c, with a harmonic mean of 32.7."]}, "run_times": {"this_property": ["r²SCAN single point with band energies, 3 runs (15 atoms, 6×6×6 k-mesh): from 10 s (bands at 44 k-points) to 18 s (bands at 320 k-points) on 16 vCPUs (AMD EPYC), summing to 38 s.", "BoltzTraP2, band interpolation and Boltzmann transport, 2 runs (15 atoms, 4 bands): 3 s (44 irreducible k-points) and 3 s (111 irreducible k-points) on 4 vCPUs (AMD EPYC).", "Together these used 11 vCPU-minutes."]}}